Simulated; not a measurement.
{"material": "YIr₂ on α-Ga₂O₃(0001)", "family": "contacts to zinc oxide and gallium oxide", "design": {"semiconductor": "alpha-Ga2O3", "face": "(0001)", "contact": "YIr2"}, "name": "YIr₂ on α-Ga₂O₃(0001)", "semiconductor": "alpha-Ga2O3", "semiconductor_face": "(0001)", "contact": "YIr2", "contact_structure": "relaxed from COD 2310885", "contact_space_group": "Fd-3m", "spin": "none, so any magnetic order is left out", "terminating_element": null, "segregated_element": null, "method": "Periodic cells of alternating semiconductor and contact, each with two interfaces and its own orientation of the contact, which takes the strain. The learned potential PET-MAD chose each cell's endings and arrangement. Our DFT code then relaxed all but the semiconductor's middle in r²SCAN (PAW, 480 eV). A barrier joins r²SCAN's Fermi level to the bulk's HSE06 band edges through the electrostatic potential in that middle, with spin–orbit coupling in the valence edge. It and the interface energy are means of the cell's two interfaces. The interface energy is against the bulk semiconductor and the strained contact, whose strain energy is the learned potential's, at the chemical potentials given, which are in the middle of any range that is left free, and against the pure element for any added atoms. That with no reservoir has each cell at the potentials that favour it least, of those that the two crystals allow. A relaxation has settled once its forces are under 0.12 eV/Å and the next step promises under 0.03 eV, or once they are under 0.35 eV/Å and two steps have gained under 0.03 eV.", "check_against_measurements": {"summary": "This method failed its comparison with measurements on such contacts. Against published electron barriers of 28 contacts on ZnO and β-Ga₂O₃, it was 0.57 eV off (root mean square), and 0.28 eV too low on average. The difference between two contacts was 0.75 eV off, which is worse than the 0.25 eV of predicting none, as it makes barriers vary with the metal far more than measured ones do. Compounds and interface energies are unchecked. That comparison came before the search was made to favour stoichiometric faces, and a rerun of most of its cases was still worse than predicting none. The calculated gaps of ZnO and β-Ga₂O₃ are only 2.50 and 4.19 eV, against a measured 3.35 (as quoted in Allen's thesis, University of Canterbury, 2008) and 4.88 (as quoted by Mock et al., Physical Review B 96, 245205, 2017), so hole barriers are probably too low. So these values are this method's, and aren't known to be a real contact's.", "properties": {}}, "notes": ["every interface is clean and at 0 K; the search lets the outer 3 to 4 Å of each crystal mix, which for a reactive metal can take up most or all of the contact, as that may be only 11 Å thick", "the search is short and can miss the lowest arrangement, and the barriers have no image lowering or band bending", "the k-mesh is shifted to leave out the zone's centre, so states at a band's very edge aren't sampled; a negative barrier means that the Fermi level lies in the band, and its size is rough", "VASP supplied the band edges' small steps from the k-mesh to the true extrema, and the spin–orbit shift", "in choosing the cells, any more or less O than a stoichiometric face has was priced at whichever end of the semiconductor's range of chemical potentials favours it least"], "caution": "Some of these results are doubtful; see the notes after them.", "electron_barrier_eV": 0.59, "hole_barrier_eV": 4.04, "hse06_band_gap_eV": 4.62, "interface_energy_J_per_m2": -1.48, "interface_energy_with_no_reservoir_J_per_m2": 0.27, "values_are": "means over the cells", "cells_without_a_result": 0, "barrier_standard_error_eV": 0.25, "barrier_standard_error_is": "from the difference between a cell's two interfaces", "chemical_potentials_against_the_elements_eV": {"Ga": -2.59, "O": -1.72, "Y": -1.33, "Ir": -0.66}, "cells": [{"contact_face": "(111)", "contact_strains_percent": [-6.5, -6.5], "area_angstrom2": 43.0, "formula": "Ga40Ir26O62Y16", "electron_barrier_eV": 0.74, "hole_barrier_eV": 3.88, "interface_energy_J_per_m2": -1.37, "k_mesh": [6, 4, 1], "largest_force_eV_per_angstrom": 0.053, "relaxation_settled": true, "thickest_mixed_layer_angstrom": 0.4, "contact_atoms": 42, "contact_atoms_over_3.6_angstrom_from_the_semiconductors": 32, "structure_from_the_learned_potential": {"lattice_angstrom": [[4.984, 0.0, 0.0], [0.0, 8.633, 0.0], [-0.067, -2.894, 40.932]], "species": ["Ir", "Ir", "Ir", "Ir", "Ir", "Ir", "Y", "Y", "Ir", "Ir", "O", "Y", "Y", "Ga", "Ga", "O", "O", "O", "O", "O", "O", "Ga", "Ga", "Ga", "Ga", "O", "O", "O", "O", "O", "O", "Ga", "Ga", "Ga", "Ga", "O", "O", "O", "O", "O", "O", "Ga", "Ga", "Ga", "Ga", "O", "O", "O", "O", "O", "O", "Ga", "Ga", "Ga", "Ga", "O", "O", "O", "O", "O", "O", "Ga", "Ga", "Ga", "Ga", "O", "O", "O", "O", "O", "O", "Ga", "Ga", "Ga", "Ga", "O", "O", "O", "O", "O", "O", "Ga", "Ga", "Ga", "Ga", "O", "O", "O", "O", "O", "O", "Ga", "Ga", "Ga", "Ga", "O", "O", "O", "O", "O", "O", "Ga", "Ga", "Ga", "Ga", "O", "O", "O", "O", "O", "O", "Ga", "Ga", "Y", "Y", "O", "Ir", "Ir", "Y", "Y", "Ir", "Ir", "Ir", "Ir", "Ir", "Ir", "Y", "Y", "Ir", "Ir", "Y", "Y", "Ir", "Ir", "Ir", "Ir", "Ir", "Ir", "Y", "Y", "Ir", "Ir", "Y", "Y"], "cartesian_positions_angstrom": [[0.079, 4.204, -14.836], [1.364, 6.407, -14.838], [2.594, 8.532, -14.792], [3.833, 2.089, -14.76], [3.885, 6.375, -14.399], [1.369, 2.031, -14.295], [2.422, 4.339, -12.956], [0.053, 8.541, -12.83], [2.484, 7.205, -12.306], [0.05, 2.774, -12.219], [3.413, 3.688, -11.194], [2.506, 1.609, -10.786], [4.761, 5.615, -10.706], [2.392, 7.244, -9.838], [0.059, 2.836, -9.674], [4.198, 7.091, -9.08], [1.518, 5.71, -9.059], [1.652, 0.178, -9.06], [4.014, 1.406, -9.029], [1.788, 2.786, -8.938], [4.259, 4.399, -8.888], [4.959, 8.608, -8.144], [2.501, 4.345, -8.087], [0.019, 5.745, -7.577], [2.478, 1.441, -7.58], [0.762, 7.316, -6.79], [3.455, 8.625, -6.785], [3.26, 5.647, -6.761], [0.745, 1.311, -6.755], [3.254, 2.992, -6.726], [0.992, 4.324, -6.72], [-0.001, 2.875, -5.891], [2.492, 7.195, -5.903], [4.984, 0.007, -5.308], [2.491, 4.31, -5.283], [1.74, 8.505, -4.515], [4.223, 1.564, -4.499], [1.507, 2.871, -4.494], [4.231, 4.192, -4.498], [1.736, 5.891, -4.503], [4.012, 7.193, -4.515], [2.492, 1.439, -3.657], [0.0, 5.755, -3.657], [0.0, 2.878, -3.064], [2.492, 7.194, -3.064], [0.757, 4.445, -2.24], [3.249, 2.75, -2.24], [0.979, 1.439, -2.24], [3.249, 0.128, -2.24], [0.757, 7.066, -2.24], [3.471, 5.755, -2.24], [2.492, 4.316, -1.417], [0.0, 0.0, -1.417], [2.492, 1.439, -0.823], [0.0, 5.755, -0.823], [4.228, 1.311, 0.0], [1.736, 3.006, 0.0], [4.005, 4.316, 0.0], [1.736, 5.627, 0.0], [4.228, 7.322, 0.0], [1.513, 8.633, 0.0], [0.0, 2.878, 0.823], [2.492, 7.194, 0.823], [2.492, 4.316, 1.417], [4.984, 8.633, 1.417], [3.249, 5.884, 2.24], [0.757, 4.188, 2.24], [3.471, 2.878, 2.24], [0.757, 1.567, 2.24], [3.249, 8.505, 2.24], [0.979, 7.194, 2.24], [0.0, 5.755, 3.064], [2.492, 1.439, 3.064], [0.0, 2.878, 3.657], [2.492, 7.194, 3.657], [1.732, 2.746, 4.503], [4.23, 4.443, 4.501], [1.515, 5.76, 4.5], [4.225, 7.064, 4.502], [1.74, 0.127, 4.504], [4.007, 1.442, 4.502], [2.491, 4.316, 5.296], [4.985, 8.633, 5.297], [0.001, 5.756, 5.895], [2.493, 1.438, 5.898], [0.983, 4.322, 6.742], [0.754, 7.321, 6.749], [3.257, 5.626, 6.749], [3.249, 3.003, 6.749], [3.472, 8.633, 6.75], [0.76, 1.307, 6.755], [2.492, 7.19, 7.535], [0.004, 2.883, 7.537], [0.001, 8.633, 8.134], [2.494, 4.314, 8.134], [1.506, 2.881, 8.986], [4.223, 4.191, 8.994], [1.746, 5.87, 8.998], [1.742, 8.501, 9.0], [4.212, 1.55, 9.013], [4.029, 7.2, 9.014], [2.474, 1.448, 9.816], [0.014, 5.742, 9.82], [2.514, 7.21, 10.349], [4.968, 2.86, 10.357], [0.979, 1.422, 11.2], [3.244, 2.792, 11.225], [3.474, 5.81, 11.248], [0.721, 4.39, 11.254], [0.83, 7.017, 11.258], [3.237, 0.097, 11.326], [0.021, 8.598, 11.965], [2.484, 4.375, 11.999], [2.468, 1.56, 12.984], [0.007, 5.742, 12.988], [4.644, 1.647, 13.451], [4.981, 8.457, 14.477], [2.438, 4.364, 14.49], [2.484, 7.115, 15.092], [4.936, 2.87, 15.158], [2.46, 2.689, 16.576], [4.99, 6.983, 16.572], [3.7, 4.892, 16.997], [3.73, 0.552, 17.014], [1.196, 0.575, 17.015], [1.248, 4.868, 17.102], [4.956, 2.735, 18.581], [2.486, 7.058, 18.551], [4.95, 5.663, 19.269], [2.466, 1.337, 19.232], [2.493, 4.19, 19.88], [4.993, 8.496, 19.859], [5.011, 4.175, 21.448], [2.522, 8.488, 21.414], [1.295, 6.355, 21.497], [3.791, 2.034, 21.469], [3.805, 6.341, 21.831], [1.316, 2.019, 21.817], [2.511, 4.217, 23.294], [4.999, 8.526, 23.28], [2.46, 7.133, 23.924], [4.956, 2.801, 23.904], [5.005, 5.667, 24.609], [2.51, 1.325, 24.567]]}, "structure_relaxed_in_r2scan": {"lattice_angstrom": [[4.984, 0.0, 0.0], [0.0, 8.633, 0.0], [-0.106, -2.903, 40.835]], "species": ["Ir", "Ir", "Ir", "Ir", "Ir", "Ir", "Y", "Y", "Ir", "Ir", "O", "Y", "Y", "Ga", "Ga", "O", "O", "O", "O", "O", "O", "Ga", "Ga", "Ga", "Ga", "O", "O", "O", "O", "O", "O", "Ga", "Ga", "Ga", "Ga", "O", "O", "O", "O", "O", "O", "Ga", "Ga", "Ga", "Ga", "O", "O", "O", "O", "O", "O", "Ga", "Ga", "Ga", "Ga", "O", "O", "O", "O", "O", "O", "Ga", "Ga", "Ga", "Ga", "O", "O", "O", "O", "O", "O", "Ga", "Ga", "Ga", "Ga", "O", "O", "O", "O", "O", "O", "Ga", "Ga", "Ga", "Ga", "O", "O", "O", "O", "O", "O", "Ga", "Ga", "Ga", "Ga", "O", "O", "O", "O", "O", "O", "Ga", "Ga", "Ga", "Ga", "O", "O", "O", "O", "O", "O", "Ga", "Ga", "Y", "Y", "O", "Ir", "Ir", "Y", "Y", "Ir", "Ir", "Ir", "Ir", "Ir", "Ir", "Y", "Y", "Ir", "Ir", "Y", "Y", "Ir", "Ir", "Ir", "Ir", "Ir", "Ir", "Y", "Y", "Ir", "Ir", "Y", "Y"], "cartesian_positions_angstrom": [[0.108, 4.18, -14.802], [1.396, 6.401, -14.807], [2.645, 8.513, -14.742], [3.866, 2.079, -14.677], [3.902, 6.362, -14.344], [1.4, 2.015, -14.229], [2.408, 4.347, -12.936], [0.058, 8.545, -12.792], [2.511, 7.209, -12.251], [0.028, 2.784, -12.194], [3.351, 3.728, -11.152], [2.501, 1.627, -10.788], [4.732, 5.61, -10.703], [2.375, 7.248, -9.819], [0.06, 2.828, -9.663], [4.187, 7.078, -9.025], [1.511, 5.715, -9.016], [1.652, 0.178, -9.017], [4.001, 1.406, -8.993], [1.776, 2.782, -8.893], [4.258, 4.39, -8.861], [4.95, 8.607, -8.13], [2.5, 4.344, -8.08], [0.016, 5.749, -7.582], [2.473, 1.44, -7.58], [0.756, 7.316, -6.751], [3.453, 8.631, -6.748], [3.26, 5.639, -6.727], [0.743, 1.308, -6.72], [3.247, 2.99, -6.694], [0.989, 4.332, -6.69], [-0.002, 2.879, -5.894], [2.49, 7.195, -5.902], [4.984, 0.007, -5.306], [2.49, 4.31, -5.285], [1.735, 8.504, -4.489], [4.226, 1.563, -4.476], [1.507, 2.874, -4.471], [4.225, 4.19, -4.473], [1.739, 5.889, -4.48], [4.01, 7.197, -4.49], [2.492, 1.439, -3.657], [0.0, 5.755, -3.657], [0.0, 2.878, -3.064], [2.492, 7.194, -3.064], [0.757, 4.445, -2.24], [3.249, 2.75, -2.24], [0.979, 1.439, -2.24], [3.249, 0.128, -2.24], [0.757, 7.066, -2.24], [3.471, 5.755, -2.24], [2.492, 4.316, -1.417], [0.0, 0.0, -1.417], [2.492, 1.439, -0.823], [0.0, 5.755, -0.823], [4.228, 1.311, 0.0], [1.736, 3.006, 0.0], [4.005, 4.316, 0.0], [1.736, 5.627, 0.0], [4.228, 7.322, 0.0], [1.513, 8.633, 0.0], [0.0, 2.878, 0.823], [2.492, 7.194, 0.823], [2.492, 4.316, 1.417], [4.984, 8.633, 1.417], [3.249, 5.884, 2.24], [0.757, 4.188, 2.24], [3.471, 2.878, 2.24], [0.757, 1.567, 2.24], [3.249, 8.505, 2.24], [0.979, 7.194, 2.24], [0.0, 5.755, 3.064], [2.492, 1.439, 3.064], [0.0, 2.878, 3.657], [2.492, 7.194, 3.657], [1.736, 2.75, 4.48], [4.227, 4.444, 4.479], [1.514, 5.757, 4.479], [4.228, 7.068, 4.479], [1.736, 0.128, 4.481], [4.006, 1.44, 4.481], [2.493, 4.317, 5.303], [4.985, 8.634, 5.303], [0.002, 5.757, 5.896], [2.493, 1.44, 5.899], [0.982, 4.319, 6.713], [0.759, 7.324, 6.72], [3.252, 5.63, 6.717], [3.252, 3.007, 6.721], [3.473, 8.633, 6.718], [0.756, 1.312, 6.724], [2.494, 7.192, 7.533], [0.004, 2.886, 7.539], [0.002, 8.638, 8.137], [2.496, 4.316, 8.139], [1.506, 2.878, 8.951], [4.23, 4.201, 8.959], [1.74, 5.877, 8.959], [1.746, 8.51, 8.958], [4.212, 1.562, 8.969], [4.024, 7.198, 8.97], [2.479, 1.45, 9.817], [0.014, 5.75, 9.83], [2.513, 7.218, 10.335], [4.966, 2.867, 10.355], [0.974, 1.422, 11.16], [3.229, 2.806, 11.172], [3.475, 5.817, 11.214], [0.716, 4.405, 11.228], [0.82, 7.03, 11.204], [3.241, 0.117, 11.258], [0.014, 8.6, 11.956], [2.478, 4.391, 11.983], [2.466, 1.579, 12.967], [-0.011, 5.762, 13.018], [4.641, 1.715, 13.383], [4.954, 8.483, 14.45], [2.438, 4.376, 14.437], [2.464, 7.143, 15.06], [4.927, 2.859, 15.128], [2.446, 2.682, 16.512], [4.967, 6.956, 16.516], [3.678, 4.852, 16.989], [3.723, 0.533, 16.954], [1.188, 0.532, 16.978], [1.23, 4.846, 17.033], [4.97, 2.703, 18.538], [2.485, 7.033, 18.502], [4.958, 5.658, 19.209], [2.47, 1.342, 19.178], [2.505, 4.172, 19.862], [4.999, 8.472, 19.829], [5.025, 4.147, 21.365], [2.533, 8.46, 21.328], [1.276, 6.352, 21.479], [3.771, 2.025, 21.468], [3.79, 6.303, 21.805], [1.301, 1.982, 21.773], [2.503, 4.186, 23.233], [4.988, 8.496, 23.218], [2.44, 7.115, 23.902], [4.943, 2.785, 23.863], [5.004, 5.651, 24.574], [2.503, 1.292, 24.518]]}}, {"contact_face": "(111)", "contact_strains_percent": [-6.5, -6.5], "area_angstrom2": 43.0, "formula": "Ga39Ir26O62Y17", "electron_barrier_eV": 0.44, "hole_barrier_eV": 4.19, "interface_energy_J_per_m2": -1.6, "rough_electron_barriers_at_the_semiconductors_upper_and_lower_faces_from_the_field_in_its_middle_eV": [-0.06, 0.93], "depth_of_the_deepest_atom_whose_bonding_differs_from_the_bulks_angstrom": 5.1, "k_mesh": [6, 4, 1], "largest_force_eV_per_angstrom": 0.098, "relaxation_settled": true, "thickest_mixed_layer_angstrom": 1.8, "contact_atoms": 43, "contact_atoms_over_3.6_angstrom_from_the_semiconductors": 32, "structure_from_the_learned_potential": {"lattice_angstrom": [[4.984, 0.0, 0.0], [0.0, 8.633, 0.0], [-2.317, 1.825, 41.136]], "species": ["Ir", "Ir", "Ir", "Ir", "Ir", "Ir", "Y", "Y", "Ir", "Ir", "O", "Y", "Y", "Ga", "Ga", "O", "O", "O", "O", "O", "O", "Ga", "Ga", "Ga", "Ga", "O", "O", "O", "O", "O", "O", "Ga", "Ga", "Ga", "Ga", "O", "O", "O", "O", "O", "O", "Ga", "Ga", "Ga", "Ga", "O", "O", "O", "O", "O", "O", "Ga", "Ga", "Ga", "Ga", "O", "O", "O", "O", "O", "O", "Ga", "Ga", "Ga", "Ga", "O", "O", "O", "O", "O", "O", "Ga", "Ga", "Ga", "Ga", "O", "O", "O", "O", "O", "O", "Ga", "Ga", "Ga", "Ga", "O", "O", "O", "O", "O", "O", "Ga", "Ga", "Ga", "Ga", "O", "O", "O", "O", "O", "O", "Ga", "Ga", "Ga", "Ga", "O", "O", "O", "O", "O", "O", "Y", "Ga", "Y", "Y", "O", "Ir", "Ir", "Y", "Y", "Ir", "Ir", "Ir", "Ir", "Ir", "Ir", "Y", "Y", "Ir", "Ir", "Y", "Y", "Ir", "Ir", "Ir", "Ir", "Ir", "Ir", "Y", "Y", "Ir", "Ir", "Y", "Y"], "cartesian_positions_angstrom": [[3.719, 0.54, -17.16], [1.222, 4.854, -17.09], [3.67, 4.881, -17.067], [1.182, 0.569, -17.06], [2.478, 2.655, -16.627], [4.934, 6.993, -16.633], [2.421, 7.19, -15.234], [4.96, 2.802, -15.144], [4.905, 0.052, -14.542], [2.465, 4.128, -14.533], [2.112, 5.944, -13.551], [2.488, 1.44, -13.085], [4.939, 5.926, -13.089], [4.967, 0.076, -12.031], [2.496, 4.298, -12.002], [0.712, 4.385, -11.383], [3.379, 2.733, -11.323], [3.189, 0.02, -11.31], [0.922, 1.564, -11.307], [0.811, 7.146, -11.29], [3.402, 5.809, -11.281], [4.982, 5.759, -10.163], [2.495, 1.436, -10.15], [2.486, 7.194, -10.083], [0.002, 2.883, -10.075], [1.683, 2.793, -9.018], [1.564, 5.79, -9.016], [4.239, 4.374, -9.009], [4.061, 1.469, -9.0], [1.742, 0.071, -8.992], [4.167, 7.087, -8.987], [4.984, 8.629, -8.169], [2.495, 4.32, -8.171], [4.982, 5.76, -7.475], [2.494, 1.433, -7.464], [0.985, 4.318, -6.744], [3.245, 3.012, -6.743], [3.242, 5.619, -6.741], [0.758, 7.329, -6.739], [0.753, 1.309, -6.739], [3.481, -0.005, -6.734], [-0.0, 2.881, -5.902], [2.492, 7.192, -5.898], [4.984, 0.001, -5.296], [2.491, 4.316, -5.298], [1.739, 8.507, -4.498], [4.224, 1.571, -4.499], [1.514, 2.873, -4.5], [4.231, 4.191, -4.5], [1.732, 5.885, -4.499], [4.007, 7.189, -4.499], [2.492, 1.439, -3.657], [0.0, 5.755, -3.657], [0.0, 2.878, -3.064], [2.492, 7.194, -3.064], [0.757, 4.445, -2.24], [3.249, 2.75, -2.24], [0.979, 1.439, -2.24], [3.249, 0.128, -2.24], [0.757, 7.066, -2.24], [3.471, 5.755, -2.24], [2.492, 4.316, -1.417], [0.0, 0.0, -1.417], [2.492, 1.439, -0.823], [0.0, 5.755, -0.823], [4.228, 1.311, 0.0], [1.736, 3.006, 0.0], [4.005, 4.316, 0.0], [1.736, 5.627, 0.0], [4.228, 7.322, 0.0], [1.513, 8.633, 0.0], [0.0, 2.878, 0.823], [2.492, 7.194, 0.823], [2.492, 4.316, 1.417], [4.984, 8.633, 1.417], [3.249, 5.884, 2.24], [0.757, 4.188, 2.24], [3.471, 2.878, 2.24], [0.757, 1.567, 2.24], [3.249, 8.505, 2.24], [0.979, 7.194, 2.24], [0.0, 5.755, 3.064], [2.492, 1.439, 3.064], [0.0, 2.878, 3.657], [2.492, 7.194, 3.657], [1.715, 2.735, 4.501], [4.261, 4.458, 4.503], [1.546, 5.749, 4.559], [4.255, 7.059, 4.521], [1.716, 0.098, 4.532], [3.969, 1.452, 4.464], [2.533, 4.278, 5.248], [4.932, 8.676, 5.213], [0.038, 5.743, 5.934], [2.478, 1.414, 5.919], [3.3, 2.966, 6.665], [3.451, 8.582, 6.714], [0.744, 1.31, 6.716], [3.338, 5.682, 6.863], [0.924, 4.285, 6.869], [0.81, 7.107, 7.063], [4.999, 2.807, 7.85], [2.557, 7.212, 7.907], [2.542, 4.226, 7.942], [4.988, 0.02, 7.959], [4.035, 3.951, 9.056], [1.634, 2.901, 9.054], [4.272, 1.43, 9.037], [1.54, 8.528, 9.125], [3.992, 7.589, 9.198], [2.185, 5.671, 9.248], [0.064, 5.77, 9.428], [2.525, 1.371, 9.816], [2.577, 4.116, 10.917], [4.993, 0.188, 10.955], [0.358, 4.447, 11.281], [2.596, 1.579, 12.323], [0.076, 6.186, 12.459], [2.567, 7.454, 12.994], [0.121, 3.159, 13.04], [2.597, 3.32, 14.377], [0.081, 7.644, 14.539], [3.815, 1.14, 14.917], [1.326, 5.423, 14.929], [3.866, 5.412, 14.96], [1.366, 1.131, 14.922], [0.129, 3.241, 16.478], [2.611, 7.568, 16.446], [0.104, 0.353, 17.165], [2.594, 4.67, 17.161], [2.633, 1.751, 17.792], [0.137, 6.081, 17.796], [1.466, 8.163, 19.26], [3.949, 3.845, 19.253], [3.936, 8.175, 19.601], [1.435, 3.863, 19.58], [0.174, 1.677, 19.633], [2.666, 5.993, 19.65], [2.643, 1.69, 21.194], [0.156, 5.998, 21.209], [2.617, 7.463, 21.841], [0.118, 3.158, 21.812], [0.126, 0.232, 22.488], [2.634, 4.557, 22.517]]}, "structure_relaxed_in_r2scan": {"lattice_angstrom": [[4.984, 0.0, 0.0], [0.0, 8.633, 0.0], [-2.295, 1.844, 41.054]], "species": ["Ir", "Ir", "Ir", "Ir", "Ir", "Ir", "Y", "Y", "Ir", "Ir", "O", "Y", "Y", "Ga", "Ga", "O", "O", "O", "O", "O", "O", "Ga", "Ga", "Ga", "Ga", "O", "O", "O", "O", "O", "O", "Ga", "Ga", "Ga", "Ga", "O", "O", "O", "O", "O", "O", "Ga", "Ga", "Ga", "Ga", "O", "O", "O", "O", "O", "O", "Ga", "Ga", "Ga", "Ga", "O", "O", "O", "O", "O", "O", "Ga", "Ga", "Ga", "Ga", "O", "O", "O", "O", "O", "O", "Ga", "Ga", "Ga", "Ga", "O", "O", "O", "O", "O", "O", "Ga", "Ga", "Ga", "Ga", "O", "O", "O", "O", "O", "O", "Ga", "Ga", "Ga", "Ga", "O", "O", "O", "O", "O", "O", "Ga", "Ga", "Ga", "Ga", "O", "O", "O", "O", "O", "O", "Y", "Ga", "Y", "Y", "O", "Ir", "Ir", "Y", "Y", "Ir", "Ir", "Ir", "Ir", "Ir", "Ir", "Y", "Y", "Ir", "Ir", "Y", "Y", "Ir", "Ir", "Ir", "Ir", "Ir", "Ir", "Y", "Y", "Ir", "Ir", "Y", "Y"], "cartesian_positions_angstrom": [[3.705, 0.518, -17.068], [1.208, 4.832, -16.988], [3.654, 4.831, -17.047], [1.161, 0.523, -17.021], [2.46, 2.626, -16.552], [4.912, 6.982, -16.557], [2.413, 7.165, -15.198], [4.939, 2.83, -15.102], [4.911, 0.061, -14.475], [2.447, 4.153, -14.485], [2.098, 6.013, -13.47], [2.472, 1.446, -13.118], [4.933, 5.938, -13.065], [4.965, 0.086, -12.005], [2.496, 4.288, -11.98], [0.726, 4.376, -11.296], [3.386, 2.749, -11.25], [3.194, 0.023, -11.269], [0.926, 1.563, -11.261], [0.807, 7.159, -11.218], [3.397, 5.802, -11.223], [4.985, 5.763, -10.135], [2.503, 1.438, -10.139], [2.482, 7.196, -10.078], [0.009, 2.893, -10.064], [1.687, 2.784, -8.964], [1.56, 5.797, -8.957], [4.248, 4.385, -8.949], [4.057, 1.473, -8.952], [1.75, 0.08, -8.948], [4.161, 7.084, -8.94], [4.986, 8.63, -8.166], [2.497, 4.322, -8.163], [4.984, 5.759, -7.471], [2.494, 1.436, -7.472], [0.986, 4.325, -6.701], [3.243, 3.008, -6.703], [3.248, 5.619, -6.701], [0.754, 7.327, -6.702], [0.759, 1.307, -6.701], [3.478, 0.006, -6.697], [0.001, 2.88, -5.902], [2.494, 7.195, -5.899], [4.985, 0.002, -5.3], [2.492, 4.316, -5.299], [1.734, 8.504, -4.468], [4.228, 1.568, -4.47], [1.514, 2.879, -4.47], [4.227, 4.188, -4.47], [1.736, 5.884, -4.471], [4.007, 7.195, -4.47], [2.492, 1.439, -3.657], [0.0, 5.755, -3.657], [0.0, 2.878, -3.064], [2.492, 7.194, -3.064], [0.757, 4.445, -2.24], [3.249, 2.75, -2.24], [0.979, 1.439, -2.24], [3.249, 0.128, -2.24], [0.757, 7.066, -2.24], [3.471, 5.755, -2.24], [2.492, 4.316, -1.417], [0.0, 0.0, -1.417], [2.492, 1.439, -0.823], [0.0, 5.755, -0.823], [4.228, 1.311, 0.0], [1.736, 3.006, 0.0], [4.005, 4.316, 0.0], [1.736, 5.627, 0.0], [4.228, 7.322, 0.0], [1.513, 8.633, 0.0], [0.0, 2.878, 0.823], [2.492, 7.194, 0.823], [2.492, 4.316, 1.417], [4.984, 8.633, 1.417], [3.249, 5.884, 2.24], [0.757, 4.188, 2.24], [3.471, 2.878, 2.24], [0.757, 1.567, 2.24], [3.249, 8.505, 2.24], [0.979, 7.194, 2.24], [0.0, 5.755, 3.064], [2.492, 1.439, 3.064], [0.0, 2.878, 3.657], [2.492, 7.194, 3.657], [1.725, 2.742, 4.47], [4.244, 4.458, 4.468], [1.533, 5.747, 4.509], [4.25, 7.064, 4.486], [1.714, 0.108, 4.494], [3.983, 1.438, 4.441], [2.521, 4.292, 5.253], [4.944, 8.662, 5.232], [0.029, 5.743, 5.919], [2.481, 1.423, 5.912], [3.303, 2.974, 6.635], [3.446, 8.587, 6.678], [0.741, 1.321, 6.686], [3.303, 5.675, 6.776], [0.94, 4.286, 6.792], [0.809, 7.18, 6.928], [5.006, 2.818, 7.846], [2.532, 7.211, 7.868], [2.537, 4.232, 7.923], [4.974, 0.033, 7.948], [4.051, 3.993, 9.002], [1.641, 2.898, 9.004], [4.259, 1.439, 9.006], [1.522, 8.52, 9.09], [3.973, 7.577, 9.122], [2.146, 5.679, 9.166], [0.058, 5.795, 9.51], [2.52, 1.362, 9.807], [2.572, 4.115, 10.918], [4.997, 0.178, 10.992], [0.364, 4.405, 11.262], [2.586, 1.566, 12.277], [0.065, 6.18, 12.46], [2.557, 7.428, 12.979], [0.103, 3.146, 13.018], [2.587, 3.34, 14.317], [0.054, 7.666, 14.522], [3.802, 1.176, 14.926], [1.316, 5.451, 14.923], [3.855, 5.426, 14.953], [1.362, 1.151, 14.847], [0.131, 3.254, 16.451], [2.597, 7.582, 16.416], [0.114, 0.348, 17.127], [2.596, 4.657, 17.154], [2.612, 1.734, 17.794], [0.132, 6.06, 17.788], [1.42, 8.122, 19.311], [3.93, 3.808, 19.263], [3.868, 8.156, 19.363], [1.393, 3.835, 19.46], [0.163, 1.628, 19.724], [2.672, 5.949, 19.731], [2.651, 1.674, 21.16], [0.161, 5.978, 21.176], [2.644, 7.5, 21.839], [0.138, 3.181, 21.832], [0.143, 0.215, 22.467], [2.65, 4.545, 22.499]]}}], "notes_on_the_results": {"notes": ["in cells 1 and 2 one or more of the contact's atoms have at least four O neighbours, as in their oxide, which the mixed layer's thickness can miss; the barrier is that of this reacted interface", "in cell 2 the two interfaces together hold much more O than the semiconductor's formula gives, as the search could add and remove atoms; a real contact with less O to draw on could have another barrier", "at electron barriers under 0.27 eV the Fermi level is inside r²SCAN's own conduction band, whose electrons may hold the barrier up", "in 1 of its 2 cells the two crystals have mixed, so the interface isn't abrupt: the barrier there is that of the mixed layer found, and not of the contact's own crystal and face, and the interface energy includes the heat of that reaction, as far as this thin cell and short search let it go", "the search could add or remove atoms at the chemical potentials given, as if from a reservoir, and the interface energy includes what that gained; had the two crystals been their only source, with pure elements left over, the same cells would give 0.27 J/m², or less if those elements reacted in turn"]}, "run_times": ["structure search with the learned potential PET-MAD, 2 runs (144 atoms): 745 to 801 s each on 16 vCPUs (AMD EPYC, Intel Xeon).", "r²SCAN relaxation in our DFT code, 2 runs (144 atoms): 477 to 491 s each on 16 vCPUs (AMD EPYC, Intel Xeon).", "r²SCAN single point in our DFT code (144 atoms): 1,329 s on 16 vCPUs (Intel Xeon).", "r²SCAN single point in our DFT code (144 atoms): 324 s on 16 vCPUs (Intel Xeon)."]}